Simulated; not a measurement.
{"formula": "Li2NiMn3O8", "space_group": "P4_332", "property": "a calculation that gave no result", "of": {"calculation": "magnetocrystalline anisotropy", "settings": {"functional": "r2SCAN", "self-consistent": false}}, "method": {"name": "magnetocrystalline anisotropy, for the crystal as relaxed in r²SCAN+U (U = 2.4 eV on Ni and 1.7 eV on Mn)", "program": "dft"}, "notes": ["The remaining notes are on the crystal's structure and ground state.", "In our tests on oxides, the gap in r²SCAN with a U missed measured ones by 0.5 eV on average, and was about as often too wide as too narrow.", "r²SCAN+U can choose the wrong magnetic order, or give one to a crystal that really has none."], "structure": {"cell": {"a": 8.17}, "sites": [["Li", "8c", 0.5036, 0.5036, 0.5036], ["Ni", "4a", 0.125, 0.125, 0.125], ["Mn", "12d", 0.125, 0.6207, 0.6293], ["O", "8c", 0.3655, 0.3655, 0.3655], ["O", "24e", 0.1, 0.8745, 0.1073]], "relaxed_in": "r²SCAN+U (U = 2.4 eV on Ni and 1.7 eV on Mn)", "starting_structure": "a calculated one from the Materials Project"}, "ground_state": {"method": "r²SCAN+U", "program": "dft", "energy_above_hull_meV_per_atom": 0, "magnetic_order": "ferrimagnetic"}, "notes_on_the_results": {"notes": ["The anisotropy is not settled, since the spins' response to spin–orbit coupling comes out unstable. An unstable response may be the method's fault, or the calculated collinear order may be no minimum."]}, "run_times": {"this_calculation": ["r²SCAN single point with force-theorem magnetic anisotropy, stopped by an error, 3 runs (56 atoms, 3×3×3 k-mesh, spin-polarised): 1.7 to 3.3 min each on 16 vCPUs (AMD EPYC), summing to 7.3 min."]}}